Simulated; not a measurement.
{"formula": "Fe3Si", "space_group": "Pm-3m", "property": "relaxed structure and formation energy", "method": {"name": "r²SCAN", "program": "dft", "known_error": "On magnetic metals in our tests, it missed measured formation enthalpies by 0.08 eV per atom and volumes by 2% on average. Its competing phases and elements may have used one too. Put on one zero, their energies agreed within 0.13 meV per atom in nine of ten, but about one magnetic run in fifty ended in another state."}, "notes": ["A learned potential took the relaxation's first steps, and DFT finished it. No distortion of lower symmetry was looked for, except any that an order of spins or orbitals brings, so the crystal may be unstable against one.", "The hull is built from a list of measured and predicted phases of these elements, in the same method. Most of those were relaxed by a learned potential and then loosely by DFT, which in a few left the potential's cell as it was.", "In our tests the cohesive energies of 22 transition metals missed by 0.4 eV per atom on average, and a compound carries its elements' errors in proportion.", "The states at the Fermi level are averaged over about 0.1 eV.", "The formation energy is relative to ferromagnetic bcc Fe and diamond Si.", "r²SCAN puts the magnetic metals Cr, Fe and Co too low in energy beside many of their compounds, so one that has been made can seem unstable, most of all where that element is among its competing phases. In our tests, the formation energies of CoSb, Co₂P, Zr₂Co, HfCo₂, FeGe, FeSi and Cr₃Si lay about 0.1 to 0.2 eV per atom above measured ones, but those of Pt's alloys with Cr or Fe (CrPt₃, FePt, FePt₃ and Fe₃Pt) lay about as far below.", "r²SCAN can give a metal moments that are too large, or that the real one lacks, and can choose the wrong order."], "structure": {"cell": {"a": 3.597}, "sites": [["Fe", "3c", 0, 0.5, 0.5], ["Si", "1a", 0, 0, 0]], "relaxed_in": "r²SCAN", "before_relaxation": {"source": "a calculated one from the Open Quantum Materials Database", "space_group": "Pm-3m", "cell": {"a": 3.558}, "sites": [["Fe", "3c", 0, 0.5, 0.5], ["Si", "1a", 0, 0, 0]]}}, "values": {"formation_energy_eV_per_atom": -0.203, "energy_above_hull_meV_per_atom": 14, "cohesive_energy_eV_per_atom": 4.87, "band_gap_eV": 0.0, "states_at_fermi_level_per_eV_per_atom": 0.48, "unenhanced_sommerfeld_coefficient_mJ_per_K2_per_mol_of_atoms": 1.14, "density_g_per_cm3": 6.98, "volume_Å3_per_atom": 11.63, "magnetic_order": "ferromagnetic", "kind_of_order_is_decided_in_this_method": true, "net_moment_μB_per_formula_unit": 7.57, "dimensions_of_bonding": 3, "is_polar": false, "nearest_neighbours_Å": {"Fe–Fe": 2.54, "Fe–Si": 2.54}, "neighbours": {"Fe": "8 Fe at 2.54 Å and 4 Si at 2.54 Å [cuboctahedron]", "Si": "12 Fe at 2.54 Å [cuboctahedron]"}, "shortest_distances_of_other_pairs_Å": {"Si–Si": 3.6}, "lowest_mixture_of_other_formulas": [{"formula": "Fe5Si", "space_group": "P-3m1", "share_of_atoms": 0.6, "formation_energy_eV_per_atom": -0.156, "structure_is_from": "Alexandria"}, {"formula": "Fe5Si3", "space_group": "P6_3/mcm", "share_of_atoms": 0.4, "formation_energy_eV_per_atom": -0.239, "structure_is_from": "the Materials Project"}], "energy_above_that_mixture_meV_per_atom": -14}, "measured": ["Measured on Fe3Si (Fm-3m): band gap 0 eV (metallic, no gap).", "Measured on Fe3Si (Fm-3m): density 7.191 g/cm³ (single crystal, 293 K).", "Measured on Fe3Si (Fm-3m): formation enthalpy -93.8 kJ/mol (298 K).", "Measured on Fe3Si (Fm-3m): formation enthalpy -93.72 kJ/mol.", "Measured on Fe3Si (Fm-3m): formation enthalpy -81 kJ/mol.", "Measured on Fe3Si (D0_3, Fm-3m): saturation moment per atom 1.15 μB (polycrystal, 300 K, MPMS magnetometry).", "Measured on Fe3Si (D0_3 (AlFe3 type), Fm-3m): saturation moment per atom 1.21 μB (6.5 K).", "Measured on Fe3Si (Fm-3m): volume 11.24 Å³/atom (diffraction)."], "notes_on_the_results": {"notes": ["The crystal lies 14 meV per atom above another structure of this formula, one from our own calculations in space group Pm-3n. That structure has a formation energy of −0.217 eV per atom and 11.7 Å³ per atom, and is listed with 8 atoms in its primitive cell. On its own mesh of k-points, that structure's gap is zero in r²SCAN.", "Another structure of this formula, a measured one (COD 9015475) in space group Fm-3m, lies 1 meV per atom above the crystal, which counts as a tie, and its volume is about 4% smaller.", "The relaxed crystal is itself among the listed phases, one built by analogy with a form of Ni₃Si."]}, "run_times": {"relaxation_and_ground_state": ["The learned potential PET-OMat, first guess at the structure, which DFT may not use (4 atoms): 8 s on 4 vCPUs (Intel Xeon).", "r²SCAN single point, 10 runs: from 5 s (4 atoms, 256 k-points, spin-polarised) to 21 s (8 atoms, 968 k-points, spin-polarised) on 4 vCPUs (AMD EPYC), summing to 90 s.", "r²SCAN single point, 2 runs (16 atoms, spin-polarised): 7 s (256 k-points, light settings) and 10 s (500 k-points) on 16 vCPUs (AMD EPYC).", "r²SCAN relaxation (4 atoms, 864 k-points, spin-polarised, 7 steps): 8 s on 4 vCPUs (AMD EPYC).", "r²SCAN relaxation, 4 runs (spin-polarised): from 8 s (4 atoms, 4,394 k-points, 5 steps) to 13 s (16 atoms, 242 k-points, 6 steps) on 16 vCPUs (AMD EPYC), summing to 39 s.", "r²SCAN single point with band energies (4 atoms, 4,394 k-points, bands at 176 k-points, spin-polarised): 17 s on 4 vCPUs (AMD EPYC).", "Together these used 23 vCPU-minutes."]}}